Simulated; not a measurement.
{"formula": "MgV4S8", "space_group": "P-1", "property": "orbital make-up of the electronic states", "method": {"name": "r²SCAN, with Löwdin's projections of the states", "program": "our DFT code", "known_error": "In our tests on 61 crystals, our DFT code and VASP agreed within 0.05 eV on a centre and 1 point on a share nine times in ten, but another choice of orbitals often changes a share by 10 to 60% of itself, and typically moves a centre by 0.1 eV, or by 0.3 for an early metal's d and 0.7 for a metal's p."}, "notes": ["Our DFT code projects the states on free atoms' orbitals, made orthogonal by Löwdin's method, and our own script averages over energy, so counts and shares are approximate.", "A shell's centre is the mean energy of the middle 80% of its filled states, over all its element's atoms, and its marks are the means around their 10% and 90% points. Its count includes its share of the bonds, so a formally empty shell has one too.", "Energies are from the valence-band top, and states are counted down to −17 eV. A shell may have gaps between its marks, so its centre is a mean and needn't be a level. Weight in a distant band can pull a mark far out, and the centre too.", "The shares of the highest filled and the lowest empty state are means over any states that are degenerate with them. Those within 0.3 eV can differ, since a flatter band nearby can outweigh that state.", "The rest of the states lies in shells that aren't named, such as most elements' outer s, or in no orbital, as between the atoms. Most metals' empty p shells aren't projected on, so their neighbours' counts and shares take in part of that weight.", "The remaining notes are on the crystal's structure and ground state.", "r²SCAN can choose the wrong magnetic order, or give one to a crystal that really has none."], "caution": "The crystal's structure or ground state is in some doubt; see the notes after the results.", "structure": {"cell": {"a": 6.712, "b": 6.751, "c": 6.907, "alpha": 102.5, "beta": 105.32, "gamma": 119.77}, "sites": [["Mg", "1a", 0, 0, 0], ["V", "2i", 0.2194, 0.7261, 0.5014], ["V", "2i", 0.2565, 0.2943, 0.5147], ["S", "2i", 0.192, 0.0254, 0.7208], ["S", "2i", 0.2111, 0.5485, 0.7561], ["S", "2i", 0.2924, 0.4737, 0.2612], ["S", "2i", 0.3142, 0.998, 0.3037]], "relaxed_in": "r²SCAN", "starting_structure": "a calculated one from the Alexandria database"}, "values": {"filled_shells": {"V 3d": {"electrons_per_atom": 3.7, "centre_eV": -2.52, "lower_mark_eV": -6.3, "upper_mark_eV": -0.5}, "S 3p": {"electrons_per_atom": 4.7, "centre_eV": -3.35, "lower_mark_eV": -5.3, "upper_mark_eV": -1.4}}, "shares_within_0.3_eV_of_the_valence_band_top_percent": {"V 3d": 71, "S 3p": 26, "the rest": 3}, "shares_within_0.3_eV_of_the_conduction_band_bottom_percent": {"V 3d": 82, "S 3p": 16, "the rest": 2}, "shares_of_the_highest_filled_state_percent": {"V 3d": 72, "S 3p": 22, "the rest": 6}, "shares_of_the_lowest_empty_state_percent": {"V 3d": 83, "S 3p": 15, "the rest": 2}, "other_spins_edge_below_the_valence_band_top_eV": 0.34, "other_spins_edge_above_the_conduction_band_bottom_eV": 0.29, "top_and_bottom_have_opposite_spins": false}, "ground_state": {"method": "r²SCAN", "program": "our DFT code", "energy_above_hull_meV_per_atom": 7, "magnetic_order": "ferromagnetic"}, "notes_on_the_results": {"notes": ["The remaining notes are on the crystal's structure and ground state.", "The crystal's relaxation began in space group C2/m with 13 atoms in the primitive cell, and didn't keep that symmetry.", "Calculated moments can open a gap as narrow as this crystal's in one that is really a metal, as r²SCAN's do in TaSe₂, though a real gap may also be wider."]}, "run_times": {"this_property": ["Our DFT code, r²SCAN single point with density of states (26 atoms, 75 k-points, 486-point k-mesh for the density of states, spin-polarised): 6.8 min on 16 vCPUs (AMD EPYC)."]}}